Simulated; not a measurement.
{"formula": "Li2SiO3", "space_group": "Cmc2_1", "property": "Bader charges", "method": {"name": "r²SCAN, with Bader's analysis of the density", "program": "our DFT code", "known_error": "In our tests on over 100 crystals, our DFT code's and VASP's mean charges of an element differed by 0.01 e in the median, and by about 0.3 e at most, in perchlorates, where our DFT code's match a calculation with all the electrons."}, "notes": ["A Bader charge is not an oxidation state: in a salt it's usually smaller, and in an alloy it also counts how the atoms share the space.", "Our own script averages the atoms' charges, and gives any maximum of the density on a bond between two like atoms of a non-metal or metalloid to those atoms.", "The remaining notes are on the crystal's structure and ground state.", "The gap in r²SCAN is typically 20 to 30% too narrow, by our tests."], "structure": {"cell": {"a": 9.353, "b": 5.364, "c": 4.665}, "sites": [["Li", "8b", 0.1741, 0.1562, 0], ["Si", "4a", 0, 0.3281, 0.4959], ["O", "4a", 0, 0.3845, 0.8503], ["O", "8b", 0.1452, 0.1901, 0.4128]], "relaxed_in": "r²SCAN", "starting_structure": "a measured one from the Crystallography Open Database"}, "values": {"mean_charges_e": {"Li": 0.9, "Si": 3.31, "O": -1.7}, "mean_basin_volumes_Å3": {"Li": 3.0, "Si": 2.8, "O": 16.5}}, "ground_state": {"method": "r²SCAN", "program": "our DFT code", "energy_above_hull_meV_per_atom": 0, "magnetic_order": "none"}, "run_times": {"this_property": ["Our DFT code, r²SCAN single point with Bader charges (12 atoms, 336 k-points): 11 s on 4 vCPUs (AMD EPYC)."]}}